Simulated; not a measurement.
{"formula": "VSe4", "space_group": "C2/c", "property": "surface energy and band edges", "of": {"face": "(1 1 -1)", "termination": "2 Se, with Se at 0.14 Å beneath it as cut"}, "method": {"name": "r²SCAN+rVV10 on a slab", "program": "dft", "known_error": "Magnets with a gap are untested, and on ten faces of other crystals ionisation energies were on average 0.8 eV too low in r²SCAN and 0.4 eV off in HSE06, and up to 1.7 and 1.1 too low."}, "notes": ["The slab was started in the crystal's magnetic order, and no other was tried at the face.", "Layers, chains or molecules can stay where the learned potential left them, with forces under the limit, so the outer atoms' moves are unsure.", "The moments are sizes, for each element's outermost atoms, however deep those lie. Each is within a sphere whose radius is about 0.4 of its atom's shortest bond, so a change in that bond at the face changes the value by that alone.", "The cut breaks no bond between nearest neighbours.", "The slab's atoms weren't shaken in DFT, so any distortion that orders the orbitals at the face may have been missed. In our tests with a U on six faces whose ions have a choice of orbitals, shaking lowered two surface energies, by 12 and 23%.", "The slab is bare and stoichiometric. A learned potential (PET-OMat) chose its cut and starting positions, from which r²SCAN+rVV10 relaxed it, with its middle held. A reconstruction may have been missed.", "The remaining notes are on the crystal's structure and ground state.", "Without a U, the gap in r²SCAN+rVV10 of a compound with moments on an open d shell can be several times too narrow.", "r²SCAN+rVV10 can choose the wrong magnetic order, or give one to a crystal that really has none."], "structure": {"cell": {"a": 13.448, "b": 10.898, "c": 7.103, "beta": 109.99}, "sites": [["V", "8f", 0.1254, 0.2486, 0.3754], ["Se", "8f", 0.0182, 0.3542, 0.0296], ["Se", "8f", 0.0331, 0.1429, 0.0436], ["Se", "8f", 0.2202, 0.2096, 0.7511], ["Se", "8f", 0.2477, 0.0648, 0.5379]], "relaxed_in": "r²SCAN+rVV10", "starting_structure": "a guess, made by putting other elements into another crystal's structure, and relaxing or resizing it with learned potentials", "slab": {"atoms": 120, "thickness_A": 17.6, "surface_cell": {"a": 12.88, "b": 13.01, "gamma": 83.9}}}, "values": {"surface_energy_J_per_m2": 0.17, "ionisation_energy_eV": 5.05, "electron_affinity_eV": 4.29, "gap_at_face_eV": 0.76, "tensile_surface_stress_averaged_over_directions_N_per_m": 0.0, "outer_atoms_move_out_from_slab_middle_A": {"Se": 0.0}, "moment_within_spheres_of_topmost_atoms_μB": {"V": 1.18}, "their_moment_within_spheres_in_the_crystal_μB": {"V": 1.18}}, "ground_state": {"method": "r²SCAN+rVV10", "program": "dft", "energy_above_hull_meV_per_atom": 5, "magnetic_order": "antiferromagnetic"}, "notes_on_the_results": {"notes": ["HSE06 wasn't run on this slab, and so gives no band edges, but it gives the crystal a gap of 1.49 eV."]}, "run_times": {"this_property": ["The learned potential PET-OMat, first guess at the structure, which DFT may not use (40 atoms): 13 s on 4 vCPUs (AMD EPYC).", "The learned potential PET-OMat, screening and relaxations of candidate slabs, 4 runs: from 2.3 min (at most 96 atoms, 1 face) to 8.8 min (at most 129 atoms, 5 faces) on 16 vCPUs (AMD EPYC), summing to 21 min.", "r²SCAN+rVV10 relaxation in a fixed cell, 6 runs (spin-polarised, cell with vacuum): from 81 s (80 atoms, 4 k-points, 4 steps) to 7.3 min (120 atoms, 6 k-points, 5 steps) on 16 vCPUs (AMD EPYC), summing to 25 min.", "r²SCAN+rVV10 single point, 9 runs (spin-polarised): from 32 s (40 atoms, 45 k-points) to 4.1 min (120 atoms, 9 k-points, cell with vacuum) on 16 vCPUs (AMD EPYC), summing to 20 min.", "r²SCAN+rVV10 single point with band energies, 5 runs (spin-polarised): from 20 s (40 atoms, 12 k-points, bands at 1 k-point) to 10 min (120 atoms, 12 k-points, bands at 17 k-points, cell with vacuum) on 16 vCPUs (AMD EPYC), summing to 30 min.", "HSE06 single point with band energies (40 atoms, 4 k-points, bands at 2 k-points, spin-polarised): 79 s on 32 vCPUs (AMD EPYC).", "Together these used 26 vCPU-hours.", "These runs were for 3 cuts of its faces together."]}}